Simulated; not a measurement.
{"material": "amorphous C₅₈H₃₂Si₁₀ at 2.470 g/cm³", "nominal_atomic_percent": {"C": 58.0, "H": 32.0, "Si": 10.0}, "how_its_cells_were_made": "Learned potentials (NEPs) cooled 6 melts of about 130 atoms (starting temperature 4000 K) at 8.8 K/ps, at the stated density. Of several coolings of each, the amorphous one of lowest energy was annealed by the learned potential PET-MAD. The amorphous ones were 5 from NEP89. VASP, in r²SCAN+rVV10 without spin, then relaxed each glass's atoms at 0 K. Springs hindered gas molecules from forming while it was hot. The density is an input. So fast a quench leaves far more dangling bonds than a real film has, and the composition may really crystallise or unmix.", "remarks": ["Some of these results are doubtful; see the notes after them."], "cell": "Number 2 of 5. One cell's values scatter about the glass's.", "atoms_in_the_cell": {"C": 76, "H": 42, "Si": 13}, "structure": {"method": "A learned potential's quench, last relaxed in r²SCAN+rVV10 by our DFT code.", "cubic_cell_side_angstrom": 9.61, "positions_angstrom": {"C": [[7.5, 3.09, 0.79], [8.61, 9.54, 9.35], [3.26, 5.1, 8.03], [1.83, 0.4, 9.1], [8.43, 6.52, 6.37], [6.64, 8.47, 0.69], [2.94, 1.01, 6.01], [9.4, 5.94, 0.2], [1.65, 4.67, 0.42], [3.74, 3.76, 8.05], [2.52, 5.62, 9.18], [0.29, 6.18, 6.6], [8.88, 0.67, 6.53], [0.41, 6.53, 1.23], [5.25, 3.36, 1.99], [3.43, 8.34, 6.29], [3.24, 2.87, 3.78], [9.56, 8.76, 0.35], [3.34, 2.97, 9.11], [2.98, 7.14, 2.97], [6.44, 9.04, 3.0], [2.85, 5.79, 2.27], [5.1, 8.61, 3.62], [2.49, 8.06, 5.25], [1.46, 5.51, 1.76], [9.2, 8.44, 2.73], [1.14, 2.95, 2.51], [1.78, 3.15, 3.71], [5.29, 1.26, 9.5], [7.53, 4.51, 8.4], [4.69, 7.76, 8.29], [2.36, 3.36, 0.47], [1.28, 8.66, 9.34], [5.46, 5.89, 3.23], [3.65, 1.63, 2.9], [9.03, 3.39, 0.86], [3.51, 6.01, 7.05], [8.77, 0.28, 2.93], [3.69, 7.39, 7.26], [6.29, 9.48, 1.62], [0.49, 1.48, 6.07], [1.43, 9.0, 5.18], [9.28, 3.9, 4.65], [0.99, 2.62, 6.98], [2.63, 1.24, 1.75], [6.44, 7.07, 1.14], [6.73, 3.6, 1.96], [7.36, 4.24, 3.01], [8.92, 8.84, 6.25], [4.69, 3.2, 7.02], [3.85, 1.58, 9.2], [1.99, 2.52, 1.45], [6.74, 3.54, 9.1], [0.13, 8.44, 5.12], [5.11, 1.89, 2.45], [5.18, 6.81, 1.94], [8.19, 7.88, 6.9], [9.47, 3.38, 2.28], [7.45, 0.34, 3.7], [1.75, 3.59, 6.07], [1.64, 0.63, 5.75], [9.51, 7.9, 1.53], [7.36, 8.77, 9.17], [9.28, 7.61, 3.97], [5.64, 1.02, 1.32], [2.64, 6.85, 4.45], [4.3, 7.89, 2.55], [3.91, 0.09, 6.29], [8.72, 3.85, 3.34], [6.79, 5.34, 3.64], [0.2, 4.51, 9.53], [8.49, 3.83, 5.92], [3.0, 0.67, 0.39], [6.01, 7.43, 7.74], [7.2, 8.03, 7.97], [1.06, 3.69, 4.76]], "H": [[7.73, 5.32, 9.06], [5.41, 0.25, 9.1], [0.91, 5.02, 2.54], [5.94, 6.77, 6.88], [0.88, 7.07, 6.8], [6.39, 9.03, 5.93], [1.9, 0.57, 2.22], [4.0, 8.61, 1.79], [3.54, 9.34, 0.49], [1.17, 8.12, 8.4], [8.06, 1.05, 5.91], [0.44, 5.56, 7.49], [6.48, 6.4, 0.29], [1.96, 6.49, 8.89], [6.12, 3.25, 4.68], [3.77, 1.22, 8.17], [7.01, 8.12, 2.94], [2.16, 7.77, 2.62], [7.64, 9.49, 4.66], [8.7, 0.79, 1.97], [1.87, 4.54, 6.55], [9.54, 0.79, 3.51], [4.46, 7.27, 9.26], [9.51, 2.48, 0.47], [3.6, 0.79, 3.57], [5.78, 3.98, 9.38], [7.46, 1.99, 0.81], [0.33, 6.76, 3.76], [0.15, 1.93, 5.15], [4.54, 9.37, 4.13], [2.16, 0.46, 8.08], [4.92, 5.02, 0.2], [0.72, 5.68, 5.75], [7.32, 6.79, 1.74], [1.96, 8.09, 0.35], [1.68, 2.23, 7.72], [1.06, 1.17, 9.24], [8.7, 6.52, 9.24], [1.74, 6.24, 4.4], [4.83, 3.37, 0.99], [4.61, 8.81, 8.54], [7.91, 2.9, 5.88]], "Si": [[5.65, 0.67, 6.13], [6.08, 2.14, 8.05], [4.11, 4.48, 3.06], [3.37, 2.73, 5.71], [8.43, 1.31, 8.18], [7.77, 6.63, 4.58], [7.4, 5.08, 6.71], [3.96, 5.93, 0.82], [3.96, 5.83, 5.28], [6.23, 1.74, 4.04], [9.2, 3.61, 7.84], [5.61, 7.22, 4.67], [5.54, 4.36, 5.79]]}}, "density": {"method": "It's an input.", "g_per_cm3": 2.47}, "pressure": {"method": "The static pressure at that density, in r²SCAN+rVV10 by our DFT code.", "known_error": "It was within 1.5 GPa of VASP's in 19 films. It depends on the quench, and isn't a prediction of a deposited film's stress.", "caution": "Some of these results are doubtful; see the notes after them.", "gpa": 14.9, "notes_on_the_results": {"caution": ["At this density the quenched network is strongly compressed, so the values below aren't those of a film that is free of stress."]}}, "thermal_conductivity": {"method": "Calculated by the harmonic theory of Allen and Feldman, in r²SCAN+rVV10 without spin, by our plane-wave PAW DFT code. That relaxed the cell's atoms again at its volume, to 0.003 eV/Å, and found its force constants by perturbation theory, at 500 eV and the k-point (¼, ¼, ¼). They were interpolated to 4×4×4 wavevectors. The long-ranged forces of the Born charges are left out in this cell, where the filled and empty levels at that k-point, which may be a defect's, lie within 0.5 eV, and the levels there are smeared by 0.05 eV. A mode's diffusivity sums its couplings to the others by the heat flux, and we gave that sum's delta function a Gaussian's standard deviation of 2.4 meV, which is four spacings of the lower half of the modes. The modes have Bose–Einstein statistics, and the structure is frozen at every temperature. Anharmonicity, the long free paths of sound waves, any electrons' heat and a film's interfaces are left out.", "known_error": "It failed its check, and can read far too low. For 17 films of silicon nitride, silicon and carbon at room temperature, it gave a median 0.7 of the measured value, and 0.4 to 1.0 for eight in ten. It told them apart no better than one constant does. Hydrogenated silicon came out at a third of the measured value, and a bulk diamond-like carbon at under a tenth. Three carbon films read 0.8 to 1.5 at room temperature, and 0.4 to 0.9 at 100 K.", "cautions": ["Some of these results are doubtful; see the notes after them."], "at_300_k_w_per_m_k": 1.16, "along_x_y_and_z_at_300_k_w_per_m_k": [1.2, 1.08, 1.2], "by_temperature_w_per_m_k": {"100 K": 0.4, "150 K": 0.654, "200 K": 0.862, "250 K": 1.03, "300 K": 1.16, "400 K": 1.35, "500 K": 1.47, "600 K": 1.55}, "notes_on_the_results": {"cautions": ["In this cell, halving or doubling the Gaussian changes the value at 100 K by 16%."]}}, "notes_on_the_results": {"remarks": ["1 of the 6 melts ended with crystallites or stacked layers, and is left out."]}, "run_times": ["r²SCAN+rVV10 relaxation, perturbation theory and Allen–Feldman sums in our DFT code (131 atoms): 465 s on 16 vCPUs (AMD EPYC)."]}